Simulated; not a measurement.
{"capacitor": "A film of polar (Pca2₁) Hf₀.₅Zr₀.₅O₂ (001), 8 cation planes thick, at the polar bulk's lattice, between Ti-ended TiN(111) electrodes, with Ge in place of all the outermost cations at the top face", "model": "It's a periodic stack at 0 K, which starts as one domain with abrupt, coherent interfaces, though the search may move their outermost anions. One slab of the electrode joins the film's top to the next image's bottom, which shorts the capacitor. The cell's area is 79.2 Å², each plane has 6 of the film's cations, and the electrodes are strained onto it. The alloy is one ordered arrangement, with the same composition in every layer, so its gap can differ from a random alloy's. Unless a change is named, the film starts stoichiometric, with each face ending in half of a plane of O, one for each outermost cation. Polarisation is counted from the cubic fluorite's, with every O kept between its two planes of cations.", "method": "Plane-wave PAW DFT in VASP 6.6.1 at 520 eV, with 2 irreducible k-points, Gaussian smearing of 0.15 eV and no spin. For each face the learned potential PET-MAD proposed structures, from a basin-hopping search of the registry and the outermost atoms' places, at one orientation of the electrode. Where it found several low ones, they were ranked by three DFT steps each, in a film of 6 cation planes whose middle was held as in the bulk. The whole stack's atoms and its third cell vector were then relaxed in r²SCAN+rVV10, with PET-MAD proposing the steps. Every other method is a single point on that structure. A barrier is the distance from the Fermi level to the film's band edge, extrapolated to its outermost cations along the straight line of the electrostatic potential at its middle's atoms, whose slope is the field. In a polar (001) fluorite that line is fitted with a tail from each face, which falls to 31% a plane, so its field is the one that the middle would have without the faces' distortions. r²SCAN+rVV10's edges are those of a crystal that repeats the film's middle, on a Γ-centred mesh and without spin–orbit coupling. Each other method's edges are those, moved by its difference from r²SCAN+rVV10 in the bulk. r²SCAN+rVV10, PBEsol, LDA and RPBE, whose gaps are too small, are each self-consistent in the whole stack. The values with HSE06's edges keep r²SCAN+rVV10's potential and Fermi level in the stack. The polarisation is the Berry phase of the crystal that repeats the middle, and the displacement field adds the electrons' response to the film's field, by PBEsol's optical permittivity. A layer's offset is null where it lacks a fifth or more of the bulk's anions. A contact is a pair within 1.2 times the sum of its covalent radii, and isn't a bond where anions lie between two metals.", "known_errors": "These ideal interfaces miss our marks against measured ones, which are rough, oxidised and full of defects. Our 52 barriers with HSE06's edges are a mean of 0.6 eV (28%) off, counting three that we couldn't calculate as wholly wrong, and their changes between electrodes 0.47 eV (94%), with 71% of signs right. In GaN the Fermi level always came out too near the valence band, by up to 1.2 eV. In our own tests, HSE06 in the whole stack differed from its edges alone by a mean of 0.15 eV, and by up to 0.7 (25%). An electrode twice as thick moved two stacks' barriers by up to 0.07 eV (3%), and Quantum ESPRESSO matched VASP's PBEsol barriers to a mean of 0.01 eV (under 1%). The barriers' changes on switching also miss our mark. Eight are a mean of 0.7 eV (130%) from measured ones, which is worse than guessing no change. SrRuO₃'s screening length on BaTiO₃ is 2.1 and 3.4 times two measured ones. An electrode twice as thick moved two stacks' changes by 0.05 eV (14 and 10%). The four built-in voltages that we checked against measurements were a mean of 1.3 V (about 190%) off, and two had the wrong sign. These energies have no measured values to be checked against. Faces of nearly the same energy can have very different barriers, and the search can miss a lower one. Between HfO₂, Hf₀.₅Zr₀.₅O₂ and ZrO₂ on one electrode, beyond the usual shift between those films, 30% of the barriers differed by over 0.25 eV (14% of their mean), and the worst by 2.5 eV, which can reverse the change on switching. So such a difference may come from the face that was found, and not from the film or electrode.", "numerical_checks": {"polarised_upwards": "The relaxation took 10 DFT points, and left a largest force of 0.013 eV/Å. With the faces' tails fitted, r²SCAN+rVV10's voltage across the film, as the top's barrier less the bottom's, is 0.69 V, where a plain line gives 0.43. A single point with spin ended with moments of up to 0.27 µB, on Ti, and an energy 0.045 eV a cell lower. A finer k-mesh moves PBEsol's barriers by up to 0.010 eV (0.3% of its gap), and the voltage across the film from 0.688 to 0.686 V (by 0%). Spin moves r²SCAN+rVV10's barriers by up to 0.017 eV (0.4% of its gap), and the voltage across the film from 0.693 to 0.697 V (by 1%).", "polarised_downwards": "The relaxation took 12 DFT points, and left a largest force of 0.025 eV/Å. With the faces' tails fitted, r²SCAN+rVV10's voltage across the film, as the top's barrier less the bottom's, is 1.87 V, where a plain line gives 1.61. A single point with spin ended with moments of up to 0.28 µB, on Ti, and an energy 0.070 eV a cell lower. A finer k-mesh moves PBEsol's barriers by up to 0.014 eV (0.3% of its gap), and the voltage across the film from 1.703 to 1.728 V (by 1%). Spin moves r²SCAN+rVV10's barriers by up to 0.008 eV (0.2% of its gap), and the voltage across the film from 1.870 to 1.877 V (by 0%)."}, "doubts": ["Some of these results are doubtful; see the notes after them."], "the_film's_bulk": {"lattice": "stress-free", "atoms_in_its_cell": 12, "that_cell's_r²SCAN+rVV10_edges_A": [5.245, 5.035, 5.057], "angles_deg": [90.0, 90.0, 90.0], "gaps_eV": {"r²SCAN+rVV10": 4.59, "PBEsol": 4.03, "LDA": 3.97, "RPBE": 4.14, "TASK": 5.33, "HSE06": 5.75}, "the_polar_phase's_r²SCAN+rVV10_polarisation_across_the_film_uC_per_cm2": 54.7, "its_PBEsol_optical_permittivity": 5.22}, "the_electrodes": {"crystal": "rock-salt TiN", "face": "Ti-ended TiN(111)", "r²SCAN+rVV10_bulk_a_b_c_A": [4.222, 4.222, 4.222], "principal_strains_to_fit_the_film_percent": [1.4, 1.2], "atomic_planes": 7, "atoms_in_its_first_plane": {"Ti": 10}}, "on_switching": {"about": "Each polarity has its own lowest interfaces, so these include any change in their bonding or registry, which a real electrode may not follow. The effective screening length is ε₀ times the barrier's change over the displacement field's, and is negative where that bonding outweighs the imperfect screening.", "the_bottom_electrode": {"electron_barrier_with_the_polarisation_pointing_away_less_towards_it_eV": {"r²SCAN+rVV10": 0.55, "PBEsol": 0.47, "LDA": 0.48, "RPBE": 0.5, "the_methods_agree_in_sign": "yes", "PBEsol_on_a_finer_k-mesh": 0.47, "r²SCAN+rVV10_with_spin": 0.54}, "r²SCAN+rVV10_effective_screening_length_A": 0.054}, "the_top_electrode": {"electron_barrier_with_the_polarisation_pointing_away_less_towards_it_eV": {"r²SCAN+rVV10": 0.63, "PBEsol": 0.55, "LDA": 0.58, "RPBE": 0.56, "the_methods_agree_in_sign": "yes", "PBEsol_on_a_finer_k-mesh": 0.57, "r²SCAN+rVV10_with_spin": 0.64}, "r²SCAN+rVV10_effective_screening_length_A": 0.062}, "built-in_voltage_as_the_top's_electron_barrier_less_the_bottom's_interpolated_to_no_displacement_field_V": {"r²SCAN+rVV10": 1.51, "PBEsol": 1.39, "LDA": 1.44, "RPBE": 1.42, "the_methods_agree_in_sign": "yes"}, "mean_of_the_two_electron_barriers_upwards_less_downwards_eV": {"r²SCAN+rVV10": -0.04, "PBEsol": -0.04, "LDA": -0.05, "RPBE": -0.03, "the_methods_agree_in_sign": "too close to tell"}, "energy_polarised_upwards_less_downwards_J_per_m2": {"r²SCAN+rVV10": -0.99, "PBEsol": -0.88, "LDA": -0.76, "RPBE": -1.21, "the_methods_agree_in_sign": "yes", "PBEsol_on_a_finer_k-mesh": -0.87, "r²SCAN+rVV10_with_spin": -0.99}, "r²SCAN+rVV10_voltage_on_the_top_electrode_that_would_make_both_equally_stable_to_first_order_V": 1.1}, "what_the_change_does": {"about": "These are against the same capacitor with no change. The changed face was searched afresh, so they include any change in its reconstruction or registry, which can outweigh a small change's own effect.", "without_the_change": "It stays polar, with 90% of the bulk's polarisation across its middle, though at a face it became distorted.", "polarised_upwards": {"outcome": "It stays polar, with 111% of the bulk's polarisation across its middle.", "shift_of_the_top's_electron_barrier_eV": {"r²SCAN+rVV10": 1.34, "PBEsol": 1.23, "LDA": 1.23, "RPBE": 1.26, "the_methods_agree_in_sign": "yes"}}, "polarised_downwards": {"outcome": "It stays polar, with 60% of the bulk's polarisation across its middle, though at a face it became distorted.", "shift_of_the_top's_electron_barrier_eV": {"r²SCAN+rVV10": 1.43, "PBEsol": 1.31, "LDA": 1.36, "RPBE": 1.33, "the_methods_agree_in_sign": "yes"}}}, "polarised_upwards": {"outcome": "It stays polar, with 111% of the bulk's polarisation across its middle.", "between_the_outermost_cation_planes_A": 17.56, "barriers_at_the_bottom_and_top_eV": {"HSE06's edges on r²SCAN+rVV10's line-up": {"for_electrons": [1.46, 2.15], "for_holes": [4.35, 3.66]}, "r²SCAN+rVV10": {"for_electrons": [1.03, 1.73], "for_holes": [3.61, 2.92]}, "PBEsol": {"for_electrons": [0.85, 1.54], "for_holes": [3.23, 2.54]}, "LDA": {"for_electrons": [0.82, 1.53], "for_holes": [3.21, 2.5]}, "RPBE": {"for_electrons": [0.9, 1.59], "for_holes": [3.29, 2.61]}, "PBEsol_on_a_finer_k-mesh": {"for_electrons": [0.84, 1.53], "for_holes": [3.24, 2.55]}, "r²SCAN+rVV10_with_spin": {"for_electrons": [1.02, 1.71], "for_holes": [3.63, 2.93]}}, "upward_field_in_the_film_MV_per_cm": {"r²SCAN+rVV10": 3.9, "PBEsol": 3.9, "LDA": 4.0, "RPBE": 3.9}, "r²SCAN+rVV10_in_the_middle": {"upward_polarisation_of_its_structure_at_no_field_uC_per_cm2": 60.6, "upward_displacement_field_uC_per_cm2": 62.4, "strain_across_the_film_percent": -0.4}, "r²SCAN+rVV10_cation_planes_from_the_bottom": {"height_A": [0.0, 2.49, 5.02, 7.54, 10.07, 12.58, 15.1, 17.56], "cations'_offset_above_their_layer's_anions_A": [null, 0.3, 0.31, 0.32, 0.32, 0.32, 0.34, null], "that_offset_in_the_bulk_A": [0.29, 0.29, 0.29, 0.29, 0.29, 0.29, 0.29, 0.29], "states_at_the_Fermi_level_per_eV_and_cation": [0.18, 0.0088, 0.00092, 7.3e-05, 5e-05, 0.00048, 0.0062, 0.056], "nearest_phase_of_each_pair_of_neighbouring_layers": ["polar upwards", "polar upwards", "polar upwards", "polar upwards", "polar upwards", "polar upwards", "polar upwards, but distorted"], "cations'_mean_Bader_charge_e": [2.23, 2.66, 2.67, 2.67, 2.67, 2.67, 2.66, 0.85]}, "r²SCAN+rVV10_interfaces": {"bottom": {"outermost_cations_to_the_electrode's_first_plane_A": 2.79, "that_plane's_buckling_A": 0.19, "outermost_non-metals'_heights_beyond_those_cations_A": {"O": [1.41, 1.48, 1.53, 1.55, 1.68, 1.7]}, "contacts_from_the_film_to_the_electrode": [{"pair": "O–Ti", "per_nm2": 22.7, "shortest_and_mean_A": [2.08, 2.15]}, {"pair": "Zr–Ti", "per_nm2": 13.9, "shortest_and_mean_A": [2.93, 3.49]}, {"pair": "Hf–Ti", "per_nm2": 12.6, "shortest_and_mean_A": [2.96, 3.41]}], "Bader_charge_of_the_electrode's_nearer_half_e_per_nm2": 6.2, "outermost_non-metals'_mean_Bader_charges_e": {"O": -1.4}, "search": "PET-MAD relaxed 192 structures, and DFT tried 4. In J/m² over the chosen one they had 0.05, 0.00, 0.08, 0.08 in r²SCAN+rVV10, roughly, and -0.01, 0.00, 0.02, 0.09 on PET-MAD."}, "top": {"outermost_cations_to_the_electrode's_first_plane_A": 2.71, "that_plane's_buckling_A": 0.22, "outermost_non-metals'_heights_beyond_those_cations_A": {"O": [1.65, 1.67, 1.73, 1.73, 1.8, 1.81]}, "contacts_from_the_film_to_the_electrode": [{"pair": "O–Ti", "per_nm2": 22.7, "shortest_and_mean_A": [1.94, 1.99]}, {"pair": "Ge–Ti", "per_nm2": 11.4, "shortest_and_mean_A": [2.49, 2.82]}], "the_film_is_reconstructed_here": "Its outermost cations lie up to 1.8 Å from the bulk's sites.", "this_face_has_reacted": "The electrode took 6 of the film's O in each cell, against 6 of its cations in a plane.", "Bader_charge_of_the_electrode's_nearer_half_e_per_nm2": 10.28, "outermost_non-metals'_mean_Bader_charges_e": {"O": -1.26}, "search": "PET-MAD relaxed 192 structures, and DFT tried 4. In J/m² over the chosen one they had 0.03, 0.00, 0.04, 0.71 in r²SCAN+rVV10, roughly, and -0.04, 0.00, 0.04, 0.22 on PET-MAD."}}, "r²SCAN+rVV10_structure": {"formula": "O96Hf21Zr21Ge6Ti40N30", "cell_A": [[5.245, 0.0, 0.0], [0.005, 15.105, 0.0], [-0.822, -7.02, 30.218]], "only_these_atoms_are_printed": "those from 0.7 Å inside the outermost cations' planes to 3.7 Å outside", "atoms_x_y_z_A": "Ti 3.41 12.01 -2.88; Ti 0.79 10.47 -2.85; Ti 0.72 13.51 -2.85; Ti 0.75 4.46 -2.81; Ti 3.41 2.85 -2.80; Ti 3.24 15.00 -2.79; Ti 0.66 1.41 -2.78; Ti 3.31 9.00 -2.74; Ti 3.35 5.92 -2.73; Ti 0.75 7.43 -2.69; O 1.70 12.02 -1.70; O 4.32 10.56 -1.68; O 4.22 1.28 -1.55; O 1.44 14.94 -1.53; O 4.11 13.53 -1.48; O 1.43 9.04 -1.41; Hf 5.09 14.98 -0.07; Zr 2.55 2.43 -0.03; Zr 2.52 7.52 -0.02; Hf 5.17 4.93 -0.01; Hf 5.19 9.88 0.04; Zr 2.57 12.53 0.07; O 3.46 5.87 0.64; O 0.81 1.48 0.69; Ge 0.16 2.27 17.13; Ge 2.77 15.02 17.14; Ge 2.14 5.30 17.24; Ge 0.06 12.54 17.28; Ge 3.98 8.39 18.29; Ge 1.35 9.10 18.29; O 4.35 4.89 19.21; O 1.77 12.61 19.23; O 1.64 3.35 19.29; O 4.29 14.12 19.29; O 4.22 1.92 19.36; O 1.61 0.43 19.37; Ti 2.55 4.91 20.12; Ti 5.11 6.40 20.22; Ti 2.49 11.10 20.25; Ti 5.18 12.58 20.25; Ti 2.54 8.00 20.28; Ti 5.15 9.49 20.28; Ti 5.15 0.47 20.30; Ti 5.16 3.45 20.31; Ti 2.51 1.92 20.33; Ti 2.58 14.02 20.33"}}, "polarised_downwards": {"outcome": "It stays polar, with 60% of the bulk's polarisation across its middle, though at a face it became distorted.", "between_the_outermost_cation_planes_A": 17.44, "barriers_at_the_bottom_and_top_eV": {"HSE06's edges on r²SCAN+rVV10's line-up": {"for_electrons": [0.91, 2.78], "for_holes": [4.89, 3.02]}, "r²SCAN+rVV10": {"for_electrons": [0.49, 2.36], "for_holes": [4.15, 2.28]}, "PBEsol": {"for_electrons": [0.39, 2.09], "for_holes": [3.68, 1.98]}, "LDA": {"for_electrons": [0.35, 2.11], "for_holes": [3.67, 1.91]}, "RPBE": {"for_electrons": [0.41, 2.15], "for_holes": [3.78, 2.03]}, "PBEsol_on_a_finer_k-mesh": {"for_electrons": [0.37, 2.1], "for_holes": [3.7, 1.97]}, "r²SCAN+rVV10_with_spin": {"for_electrons": [0.48, 2.36], "for_holes": [4.16, 2.28]}}, "upward_field_in_the_film_MV_per_cm": {"r²SCAN+rVV10": 10.7, "PBEsol": 9.8, "LDA": 10.1, "RPBE": 10.0}, "r²SCAN+rVV10_in_the_middle": {"upward_polarisation_of_its_structure_at_no_field_uC_per_cm2": -32.8, "upward_displacement_field_uC_per_cm2": -27.8, "strain_across_the_film_percent": 0.5}, "r²SCAN+rVV10_cation_planes_from_the_bottom": {"height_A": [0.0, 2.32, 4.83, 7.38, 9.92, 12.47, 15.01, 17.44], "cations'_offset_above_their_layer's_anions_A": [null, -0.12, -0.19, -0.19, -0.19, -0.17, -0.12, null], "that_offset_in_the_bulk_A": [-0.29, -0.29, -0.29, -0.29, -0.29, -0.29, -0.29, -0.29], "states_at_the_Fermi_level_per_eV_and_cation": [0.3, 0.036, 0.0053, 0.00028, 5.6e-05, 0.00056, 0.0054, 0.042], "nearest_phase_of_each_pair_of_neighbouring_layers": ["distorted", "polar downwards, but distorted", "polar downwards", "polar downwards", "polar downwards", "polar downwards, but distorted", "distorted"], "cations'_mean_Bader_charge_e": [2.02, 2.55, 2.65, 2.67, 2.67, 2.67, 2.68, 1.36]}, "r²SCAN+rVV10_interfaces": {"bottom": {"outermost_cations_to_the_electrode's_first_plane_A": 2.66, "that_plane's_buckling_A": 0.16, "outermost_non-metals'_heights_beyond_those_cations_A": {"O": [1.27, 1.3, 1.31, 1.32, 1.48, 1.57]}, "contacts_from_the_film_to_the_electrode": [{"pair": "O–Ti", "per_nm2": 22.7, "shortest_and_mean_A": [2.08, 2.18]}, {"pair": "Hf–Ti", "per_nm2": 12.6, "shortest_and_mean_A": [2.88, 3.29]}, {"pair": "Zr–Ti", "per_nm2": 13.9, "shortest_and_mean_A": [2.92, 3.4]}], "the_film_is_reconstructed_here": "Its atoms under the outermost cations lie up to 0.9 Å from the bulk's sites.", "Bader_charge_of_the_electrode's_nearer_half_e_per_nm2": 5.87, "outermost_non-metals'_mean_Bader_charges_e": {"O": -1.41}, "search": "PET-MAD relaxed 192 structures, and DFT tried 4. In J/m² over the chosen one they had 0.00, 0.08, 0.08, 0.11 in r²SCAN+rVV10, roughly, and 0.00, 0.01, 0.04, 0.08 on PET-MAD."}, "top": {"outermost_cations_to_the_electrode's_first_plane_A": 2.48, "that_plane's_buckling_A": 0.22, "outermost_non-metals'_heights_beyond_those_cations_A": {"O": [1.34, 1.34, 1.45, 1.46, 1.47, 1.47]}, "contacts_from_the_film_to_the_electrode": [{"pair": "O–Ti", "per_nm2": 22.7, "shortest_and_mean_A": [1.91, 2.02]}, {"pair": "Ge–Ti", "per_nm2": 17.7, "shortest_and_mean_A": [2.73, 2.99]}], "the_film_is_reconstructed_here": "Its atoms under the outermost cations lie up to 0.8 Å from the bulk's sites.", "this_face_has_reacted": "The electrode took 6 of the film's O in each cell, against 6 of its cations in a plane.", "Bader_charge_of_the_electrode's_nearer_half_e_per_nm2": 9.99, "outermost_non-metals'_mean_Bader_charges_e": {"O": -1.27}, "search": "PET-MAD relaxed 192 structures, and DFT tried 4. In J/m² over the chosen one they had 0.00, 0.11, 0.10, 0.16 in r²SCAN+rVV10, roughly, and 0.00, 0.03, 0.04, 0.06 on PET-MAD."}}, "r²SCAN+rVV10_structure": {"formula": "O96Ge6Hf21Zr21Ti40N30", "cell_A": [[5.245, 0.0, 0.0], [0.005, 15.105, 0.0], [-2.182, -2.06, 29.727]], "only_these_atoms_are_printed": "those from 0.7 Å inside the outermost cations' planes to 3.7 Å outside", "atoms_x_y_z_A": "Ti 3.73 0.03 -2.75; Ti 1.05 1.54 -2.72; Ti 1.07 13.62 -2.69; Ti 1.09 7.60 -2.69; Ti 3.66 3.07 -2.69; Ti 3.74 6.03 -2.66; Ti 1.02 4.59 -2.63; Ti 3.58 12.11 -2.62; Ti 3.69 9.05 -2.61; Ti 1.05 10.60 -2.59; O 1.95 0.04 -1.57; O 4.54 1.55 -1.48; O 4.43 13.79 -1.32; O 1.85 3.14 -1.31; O 1.85 12.11 -1.30; O 4.51 4.39 -1.27; Zr 2.72 5.00 -0.12; Zr 2.68 10.11 -0.03; Hf 0.13 12.47 -0.02; Hf 0.18 2.76 -0.02; Hf 0.07 7.71 0.00; Zr 3.03 15.03 0.18; Ge 0.48 9.67 17.40; Ge 2.99 7.74 17.40; Ge 0.37 4.82 17.40; Ge 3.12 2.89 17.40; Ge 0.64 14.85 17.52; Ge 3.27 12.82 17.52; O 2.41 5.49 18.77; O 5.04 7.08 18.77; O 0.60 11.73 18.89; O 3.22 0.81 18.89; O 3.26 10.09 18.91; O 0.64 2.47 18.91; Ti 1.49 4.06 19.83; Ti 4.11 8.50 19.83; Ti 4.13 5.61 19.89; Ti 1.51 6.96 19.89; Ti 1.50 10.12 19.90; Ti 4.12 2.44 19.90; Ti 1.53 1.06 19.93; Ti 4.14 11.51 19.94; Ti 1.44 13.00 20.05; Ti 4.07 14.66 20.05; N 5.00 4.03 21.03; N 2.36 8.52 21.03; N 4.99 10.02 21.07; N 2.37 2.54 21.07; N 5.00 0.99 21.10; N 4.99 13.08 21.11; N 2.37 11.56 21.11; N 2.36 14.57 21.11"}}, "notes_on_the_results": {"doubts": ["With the film polarised upwards, the top face reacted in the search and isn't abrupt, as the electrode took 6 of the film's O in each cell, against 6 of its cations in a plane.", "With the film polarised downwards, the top face reacted in the search and isn't abrupt, as the electrode took 6 of the film's O in each cell, against 6 of its cations in a plane."]}, "run_times": ["r²SCAN+rVV10 relaxation of the film's bulk crystal in VASP (12 atoms): 974 s on 32 vCPUs (AMD EPYC).", "r²SCAN+rVV10, PBEsol, LDA, RPBE, TASK band edges of the film's bulk crystal in VASP (12 atoms): 110 s on 32 vCPUs (AMD EPYC).", "HSE06 band edges of the film's bulk crystal in VASP (12 atoms): 2,856 s on 32 vCPUs (AMD EPYC).", "r²SCAN+rVV10 Berry phases and PBEsol optical permittivity of the film's bulk crystal in VASP (12 atoms): 1,084 s on 32 vCPUs (AMD EPYC).", "r²SCAN+rVV10 relaxation of an electrode's bulk crystal in VASP (8 atoms): 752 s on 16 vCPUs (AMD EPYC).", "search for an interface's structure with the learned potential PET-MAD, 4 runs (142 atoms): 725 to 908 s each on 32 vCPUs (AMD EPYC).", "first relaxation of a capacitor with the learned potential PET-MAD, 18 runs (178 to 214 atoms): 15 to 47 s each on 8 vCPUs (AMD EPYC, Intel Xeon).", "r²SCAN+rVV10 relaxation of a capacitor in VASP, with steps from PET-MAD, 21 runs (178 to 214 atoms): 2,466 to 11,896 s each on 32 vCPUs (AMD EPYC, Intel Xeon).", "r²SCAN+rVV10 single point of a capacitor in VASP, with Bader charges by critic2, 3 runs (214 atoms): 2,182 to 2,504 s each on 32 vCPUs (AMD EPYC, Intel Xeon).", "PBEsol, LDA, RPBE single points of a capacitor in VASP, 3 runs (214 atoms): 2,857 to 6,702 s each on 32 vCPUs (AMD EPYC, Intel Xeon).", "PBEsol single point of a capacitor in VASP, 3 runs (214 atoms): 2,868 to 4,326 s each on 32 vCPUs (AMD EPYC).", "r²SCAN+rVV10 single point of a capacitor with spin in VASP, 3 runs (214 atoms): 4,748 to 5,939 s each on 32 vCPUs (AMD EPYC, Intel Xeon).", "single points of a capacitor in VASP, with no result, 2 runs: 2,102 to 3,914 s each on 32 vCPUs (AMD EPYC).", "r²SCAN+rVV10 band edges and Berry phase of a crystal that repeats the film's middle in VASP, 3 runs (12 atoms): 80 to 91 s each on 32 vCPUs (AMD EPYC, Intel Xeon).", "TASK single point of a capacitor in VASP (214 atoms): 1,863 s on 32 vCPUs (AMD EPYC)."]}